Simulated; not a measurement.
{"formula": "SrMg2Cu4", "space_group": "I4/mcm", "property": "Bader charges", "method": {"name": "r²SCAN, with Bader's analysis of the density", "program": "our DFT code", "known_error": "In our tests on over 100 crystals, our DFT code's and VASP's mean charges of an element differed by 0.01 e in the median, and by about 0.3 e at most, in perchlorates, where our DFT code's match a calculation with all the electrons."}, "notes": ["A Bader charge is not an oxidation state: in a salt it's usually smaller, and in an alloy it also counts how the atoms share the space.", "Our own script averages the atoms' charges, and gives any maximum of the density on a bond between two like atoms of a non-metal or metalloid to those atoms.", "Electrons between the atoms, as in an electride, count as an atom's unless the density has a maximum there."], "structure": {"cell": {"a": 8.028, "c": 8.01}, "sites": [["Sr", "4a", 0, 0, 0.25], ["Mg", "8h", 0.1727, 0.6727, 0], ["Cu", "16l", 0.1208, 0.6208, 0.345]], "relaxed_in": "r²SCAN", "starting_structure": "a calculated one from the Alexandria database"}, "values": {"mean_charges_e": {"Sr": 1.3, "Mg": 1.44, "Cu": -1.04}, "mean_basin_volumes_Å3": {"Sr": 20.9, "Mg": 7.7, "Cu": 23.2}}, "ground_state": {"method": "r²SCAN", "program": "our DFT code", "energy_above_hull_meV_per_atom": 61, "magnetic_order": "none"}, "run_times": {"this_property": ["Our DFT code, r²SCAN single point with Bader charges (14 atoms, 7×7×7 k-mesh): 51 s on 4 vCPUs (Intel Xeon)."]}}